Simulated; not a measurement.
{"formula": "Mg3BeAl8O16", "space_group": "P6_3mc", "property": "band gap", "method": {"name": "HSE06, without phonons or spin–orbit coupling, but for the values that name the coupling", "program": "dft"}, "caution": "The crystal's structure or ground state is in some doubt; see the notes after the results.", "structure": {"cell": {"a": 5.68, "c": 18.323}, "sites": [["Mg", "2a", 0, 0, 0], ["Mg", "2a", 0, 0, 0.2008], ["Mg", "2b", "1/3", "2/3", 0.2665], ["Be", "2b", "1/3", "2/3", 0.0038], ["Al", "2b", "1/3", "2/3", 0.4506], ["Al", "2b", "1/3", "2/3", 0.733], ["Al", "6c", 0.1669, 0.8331, 0.8609], ["Al", "6c", 0.4984, 0.5016, 0.1066], ["O", "2a", 0, 0, 0.3088], ["O", "2b", "1/3", "2/3", 0.1615], ["O", "2b", "1/3", "2/3", 0.5483], ["O", "2b", "1/3", "2/3", 0.9165], ["O", "6c", 0.1618, 0.8382, 0.4175], ["O", "6c", 0.1853, 0.8147, 0.0476], ["O", "6c", 0.1857, 0.8143, 0.6657], ["O", "6c", 0.4807, 0.5193, 0.8003]], "relaxed_in": "r²SCAN", "starting_structure": "a measured one from the Crystallography Open Database"}, "values": {"band_gap_eV": 7.27, "gap_type": "direct", "valence_top_at": "Γ", "conduction_bottom_at": "Γ", "least_direct_gap_eV": 7.27, "band_gap_with_spin_orbit_eV": 7.26}, "ground_state": {"method": "r²SCAN", "program": "dft", "energy_above_hull_meV_per_atom": 0, "band_gap_eV": 6.28, "magnetic_order": "none"}, "notes_on_the_results": {"notes": ["The gap with spin–orbit coupling is HSE06's, less the 0.01 eV that the coupling takes from the gap in r²SCAN on this structure.", "The remaining notes are on the crystal's structure and ground state.", "Learned potentials relaxed some other structures of this formula and put them higher, and DFT didn't calculate them, so one may still be lower."], "on_the_method": {"known_error": "In our tests on 19 crystals other than halides to which it gave over 6 eV, HSE06 missed the measured gap, mostly an edge of absorption, by 0.65 eV on average, and was usually too narrow."}}, "run_times": {"this_property": ["HSE06 single point with band energies (56 atoms, 16 k-points, bands at 4 k-points): 63 s on 16 vCPUs (AMD EPYC).", "r²SCAN+SOC single point with band energies (56 atoms, 32 k-points, with a search for the band edges over many further k-points): 1.9 min on 16 vCPUs (AMD EPYC).", "Together these used 47 vCPU-minutes.", "Of these, the runs added for a study of the band edges with spin–orbit coupling (methods run: r²SCAN+SOC) used 31 vCPU-minutes.", "A calculation may also rest on runs that weren't added for it."]}}